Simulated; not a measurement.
{"material": "AgNbO₃/AgTaO₃ on SrTiO₃(001)", "family": "junctions of perovskite oxides", "design": {"substrate": "SrTiO3", "face": "001", "first": "AgNbO3", "second": "AgTaO3"}, "junction": "AgNbO₃/AgTaO₃ on SrTiO₃(001)", "structure": "perovskite", "substrate": "SrTiO₃", "face": "(001)", "method": {"program": "dft", "version": "0.2.0 for most permittivities and relaxations of superlattices", "settings": "PAW at 520 eV. Each layer is relaxed in r²SCAN as a strained bulk crystal. Its band edges are those of a dielectric-dependent hybrid, which is PBE0 with its share of exact exchange set once to the inverse of the layer's electronic permittivity in r²SCAN. r²SCAN adds the shifts from a finer k-mesh and from spin–orbit coupling. The potentials at the atoms of an r²SCAN superlattice line up the two layers, whose middles are held while the interfaces relax, and the barriers are the mean of its two interfaces'."}, "check_against_measurements": {"summary": "The barrier for holes was compared with five measured junctions (Schafranek et al., 2011; Treske et al., 2015; Baniecki et al., 2017; Kim et al., 2019; Hoffmann et al., 2026), which are too few for a verdict. Two of the five are photoemission values that their authors think 0.3 and 0.4 eV too small, and two more junctions were left out since laboratories disagree. Its mean error was 0.58 eV in a value, more than the measured values' mean size of 0.34 eV, and 0.43 eV in a change between two junctions, which beats predicting no change (0.73 eV) only through one of the five. Two barriers calculated as 1.1 eV were measured as 0.16 and 0.30 eV, and one calculated as −0.54 eV as 0.15 eV. HSE06, which hadn't been chosen beforehand, did better on the same five, with 0.37 eV in a value and 0.16 eV in a change. The barrier for electrons did worse than predicting no change, with a mean error of 1.2 eV on six junctions, whose values were derived from valence offsets and gaps, or from tunnelling fits that their authors call underestimates (Kim et al., 2017 and 2019; Cho et al., 2021). Alloys and the gaps are unchecked.", "properties": {"barrier for holes": {"bar": "missed, with too few cases, an error in a change of 0.43 eV, against a bar of 0.35 and 0.73 for predicting no change, and an error in a value of 0.58 eV, against a bar of 0.17", "least_change_taken_as_resolved": "0.75 eV"}}, "failed": {"barrier for electrons": "an error in a change of 0.83 eV, against a bar of 0.13 and 0.27 for predicting no change"}}, "warnings": "An alloy is one small ordered cell, the interfaces are undoped, and the atoms don't vibrate. Whether a layer could be grown, or would relax its strain, separate or take another structure, is untested. Each bulk layer keeps a centre of inversion, so a ferroelectric is calculated unpolarised. The superlattice's free planes can polarise. In five junctions with a titanate, barring their moves in the plane changed the r²SCAN line-up by up to 0.05 eV. Relaxed in the DFT code's r²SCAN, eleven alloys' lattice constants lay from 0.1% below to 0.8% above the interpolated ones, so an alloy's strains can be out by that much. Two B cations in equal amounts are in rock-salt order, whose gap may be far from a random alloy's. The layers share an AO plane at one interface and a BO₂ plane at the other, and the barriers are the mean of the two. Those planes leave no charge even where the cations' valences differ, so any electron gas is left out.", "definitions": "The barrier for electrons is the second layer's conduction edge less the first's, and that for holes is the first's valence edge less the second's. Of the four methods, the last is the result, and the only one that the check against measurements speaks of. The substrate only sets the lattice in the plane. Strain is positive under tension, against a lattice that in an alloy is interpolated linearly between calculated ones.", "barriers_from_the_first_layer_into_the_second_eV": {"r²SCAN": {"electrons": 0.665, "holes": 0.177}, "HSE06": {"electrons": 0.76, "holes": 0.179}, "dielectric-dependent hybrid": {"electrons": 0.809, "holes": 0.36}, "that hybrid with spin–orbit coupling": {"electrons": 0.792, "holes": 0.315}}, "calculated_alignment": "straddling (type I)", "layers": [{"material": "AgNbO₃", "is_an_ordered_model_of_an_alloy": false, "strains_along_the_cell_vectors_in_the_plane_percent": [-0.56, -0.56], "principal_strains_in_the_plane_percent": [-0.56, -0.56], "strain_along_the_growth_percent": 0.52, "mean_bonds_A": {"Nb–O": 1.991}, "mean_B_O_B_angles_degrees": {"in the plane": 158.2, "across the plane": 163.7}, "electronic_permittivity_r2scan": 7.23, "share_of_exact_exchange": 0.138, "orbitals_of_the_edges_r2scan": {"valence": {"O 2p": 0.424, "Ag 4d": 0.575}, "conduction": {"Nb 4d": 0.999}}, "gap_eV": {"r²SCAN": 1.462, "HSE06": 2.469, "dielectric-dependent hybrid": 2.24, "that hybrid with spin–orbit coupling": 2.178}, "structure_before_relaxing_A": {"symbols": ["O", "O", "O", "O", "O", "O", "O", "O", "O", "O", "O", "O", "Nb", "Nb", "Nb", "Nb", "Ag", "Ag", "Ag", "Ag"], "cell": [[5.524, 0.0, 0.0], [0.0, 5.524, 0.0], [0.0, 0.0, 7.882423]], "positions": [[1.2429, 1.5191, -0.197059], [4.0049, 1.2429, 0.197059], [1.5191, 4.2811, -0.197059], [4.2811, 4.0049, 0.197059], [0.276202, 0.0, 1.970606], [2.485798, 2.762, 1.970606], [1.2429, 1.5191, 4.138271], [4.0049, 1.2429, 3.744152], [1.5191, 4.2811, 4.138271], [4.2811, 4.0049, 3.744152], [-0.276202, 0.0, 5.911817], [3.038202, 2.762, 5.911817], [0.0, 0.0, 0.0], [2.762, 2.762, 0.0], [0.0, 0.0, 3.941211], [2.762, 2.762, 3.941211], [2.762, 0.0, 1.970606], [0.0, 2.762, 1.970606], [2.762, 0.0, 5.911817], [0.0, 2.762, 5.911817]]}, "structure_after_relaxing_A": {"symbols": ["O", "O", "O", "O", "O", "O", "O", "O", "O", "O", "O", "O", "Nb", "Nb", "Nb", "Nb", "Ag", "Ag", "Ag", "Ag"], "cell": [[5.524, 0.0, 0.0], [0.0, 5.524, 0.0], [0.0, 0.0, 7.897162]], "positions": [[1.153519, 1.605676, 7.697595], [3.915519, 1.156324, 0.199567], [1.608481, 4.367676, 7.697595], [4.370481, 3.918324, 0.199567], [0.277247, 0.056653, 1.974291], [2.484753, 2.818653, 1.974291], [1.153519, 1.605676, 4.148148], [3.915519, 1.156324, 3.749014], [1.608481, 4.367676, 4.148148], [4.370481, 3.918324, 3.749014], [5.246753, -0.056653, 5.922872], [3.039247, 2.705347, 5.922872], [0.0, 0.0, -0.0], [2.762, 2.762, -0.0], [0.0, 0.0, 3.948581], [2.762, 2.762, 3.948581], [2.760352, -0.04939, 1.974291], [0.001648, 2.71261, 1.974291], [2.763648, 0.04939, 5.922872], [-0.001648, 2.81139, 5.922872]]}}, {"material": "AgTaO₃", "is_an_ordered_model_of_an_alloy": false, "strains_along_the_cell_vectors_in_the_plane_percent": [-0.54, -0.54], "principal_strains_in_the_plane_percent": [-0.54, -0.54], "strain_along_the_growth_percent": 0.44, "mean_bonds_A": {"Ta–O": 1.987}, "mean_B_O_B_angles_degrees": {"in the plane": 159.7, "across the plane": 163.9}, "electronic_permittivity_r2scan": 5.94, "share_of_exact_exchange": 0.168, "orbitals_of_the_edges_r2scan": {"valence": {"O 2p": 0.431, "Ag 4d": 0.563}, "conduction": {"Ta 5d": 1.0}}, "gap_eV": {"r²SCAN": 2.304, "HSE06": 3.408, "dielectric-dependent hybrid": 3.41, "that hybrid with spin–orbit coupling": 3.285}, "structure_before_relaxing_A": {"symbols": ["O", "O", "O", "O", "O", "O", "O", "O", "O", "O", "O", "O", "Ta", "Ta", "Ta", "Ta", "Ag", "Ag", "Ag", "Ag"], "cell": [[5.524, 0.0, 0.0], [0.0, 5.524, 0.0], [0.0, 0.0, 7.879565]], "positions": [[1.2429, 1.5191, -0.197003], [4.0049, 1.2429, 0.197003], [1.5191, 4.2811, -0.197003], [4.2811, 4.0049, 0.197003], [0.276181, 0.0, 1.969891], [2.485819, 2.762, 1.969891], [1.5191, 1.2429, 4.136785], [4.2811, 1.5191, 3.74278], [1.2429, 4.0049, 4.136785], [4.0049, 4.2811, 3.74278], [-0.276181, 0.0, 5.909673], [3.038181, 2.762, 5.909673], [0.0, 0.0, 0.0], [2.762, 2.762, 0.0], [0.0, 0.0, 3.939782], [2.762, 2.762, 3.939782], [2.762, 0.0, 1.969891], [0.0, 2.762, 1.969891], [2.762, 0.0, 5.909673], [0.0, 2.762, 5.909673]]}, "structure_after_relaxing_A": {"symbols": ["O", "O", "O", "O", "O", "O", "O", "O", "O", "O", "O", "O", "Ta", "Ta", "Ta", "Ta", "Ag", "Ag", "Ag", "Ag"], "cell": [[5.524, 0.0, 0.0], [0.0, 5.524, 0.0], [0.0, 0.136939, 7.888269]], "positions": [[1.178247, 1.719462, 7.688302], [3.940247, 1.179477, 0.199967], [1.583753, 4.481462, 7.688302], [4.345753, 3.941477, 0.199967], [0.27963, 0.034235, 1.972067], [2.48237, 2.796235, 1.972067], [1.583753, 1.247947, 4.144102], [4.345753, 1.650993, 3.744168], [1.178247, 4.009947, 4.144102], [3.940247, 4.412993, 3.744168], [5.24437, 0.102704, 5.916202], [3.04163, 2.864704, 5.916202], [0.0, 0.0, 0.0], [2.762, 2.762, 0.0], [0.0, 0.06847, 3.944135], [2.762, 2.83047, 3.944135], [2.748372, 0.034235, 1.972067], [0.013628, 2.796235, 1.972067], [2.775628, 0.102704, 5.916202], [-0.013628, 2.864704, 5.916202]]}}], "superlattice": {"thicknesses_A": {"AgNbO₃": 21.7, "AgTaO₃": 25.6}, "atoms_held": [1, 3, 6, 8, 11, 14, 17, 20, 23, 26, 29, 31, 34, 36, 39, 42, 45, 48, 51, 53, 56, 59, 63, 66, 70, 73, 76, 79, 82, 85, 89, 92, 95, 98, 102, 105, 108, 111, 115, 118], "structure_before_relaxing_A": {"symbols": ["O", "O", "O", "O", "O", "O", "O", "O", "O", "O", "O", "O", "O", "O", "O", "O", "O", "O", "O", "O", "O", "O", "O", "O", "O", "O", "O", "O", "O", "O", "O", "O", "O", "Nb", "Nb", "Nb", "Nb", "Nb", "Nb", "Nb", "Nb", "Nb", "Nb", "Nb", "Ag", "Ag", "Ag", "Ag", "Ag", "Ag", "Ag", "Ag", "Ag", "Ag", "Ag", "O", "O", "O", "O", "O", "O", "O", "O", "O", "O", "O", "O", "O", "O", "O", "O", "O", "O", "O", "O", "O", "O", "O", "O", "O", "O", "O", "O", "O", "O", "O", "O", "O", "O", "O", "O", "O", "O", "O", "Ta", "Ta", "Ta", "Ta", "Ta", "Ta", "Ta", "Ta", "Ta", "Ta", "Ta", "Ta", "Ta", "Ag", "Ag", "Ag", "Ag", "Ag", "Ag", "Ag", "Ag", "Ag", "Ag", "Ag", "Ag", "Ag"], "cell": [[5.524, 0.0, 0.0], [0.0, 5.524, 0.0], [0.0, 0.445052, 47.35407]], "positions": [[1.153519, 2.050728, 47.154503], [1.153519, 1.605676, 7.697595], [1.153519, 1.605676, 15.594757], [3.915519, 1.156324, 8.096729], [3.915519, 1.156324, 15.993891], [1.608481, 4.812728, 47.154503], [1.608481, 4.367676, 7.697595], [1.608481, 4.367676, 15.594757], [4.370481, 3.918324, 8.096729], [4.370481, 3.918324, 15.993891], [0.277247, 0.056653, 1.974291], [0.277247, 5.580653, 9.871453], [0.277247, 5.580653, 17.768615], [2.484753, 2.818653, 1.974291], [2.484753, 2.818653, 9.871453], [2.484753, 2.818653, 17.768615], [1.153519, 1.605676, 4.148148], [1.153519, 1.605676, 12.04531], [1.153519, 1.605676, 19.942472], [3.915519, 1.156324, 3.749014], [3.915519, 1.156324, 11.646176], [3.915519, 1.156324, 19.543338], [1.608481, 4.367676, 4.148148], [1.608481, 4.367676, 12.04531], [1.608481, 4.367676, 19.942472], [4.370481, 3.918324, 3.749014], [4.370481, 3.918324, 11.646176], [4.370481, 3.918324, 19.543338], [5.246753, 5.467347, 5.922872], [5.246753, 5.467347, 13.820034], [3.039247, 2.705347, 5.922872], [3.039247, 2.705347, 13.820034], [3.039247, 2.705347, 21.717196], [0.0, 0.0, -0.0], [0.0, 5.524, 7.897162], [0.0, 5.524, 15.794324], [2.762, 2.762, 7.897162], [2.762, 2.762, 15.794324], [0.0, 5.524, 3.948581], [0.0, 5.524, 11.845743], [0.0, 5.524, 19.742905], [2.762, 2.762, 3.948581], [2.762, 2.762, 11.845743], [2.762, 2.762, 19.742905], [2.760352, 5.47461, 1.974291], [2.760352, 5.47461, 9.871453], [2.760352, 5.47461, 17.768615], [0.001648, 2.71261, 1.974291], [0.001648, 2.71261, 9.871453], [0.001648, 2.71261, 17.768615], [2.763648, 5.57339, 5.922872], [2.763648, 5.57339, 13.820034], [5.522352, 2.81139, 5.922872], [5.522352, 2.81139, 13.820034], [5.522352, 2.81139, 21.717196], [1.178247, 1.616758, 23.489296], [1.178247, 1.753697, 31.377565], [1.178247, 1.890636, 39.265834], [3.940247, 1.213712, 23.88923], [3.940247, 1.350651, 31.777499], [3.940247, 1.48759, 39.665768], [3.940247, 1.179477, 0.199967], [1.583753, 4.378758, 23.489296], [1.583753, 4.515697, 31.377565], [1.583753, 4.652636, 39.265834], [4.345753, 3.975712, 23.88923], [4.345753, 4.112651, 31.777499], [4.345753, 4.24959, 39.665768], [4.345753, 3.941477, 0.199967], [0.27963, 5.59247, 25.66133], [0.27963, 5.729409, 33.549599], [0.27963, 5.866348, 41.437868], [2.48237, 2.83047, 25.66133], [2.48237, 2.967409, 33.549599], [2.48237, 3.104348, 41.437868], [1.583753, 1.282182, 27.833365], [1.583753, 1.419121, 35.721634], [1.583753, 1.55606, 43.609903], [4.345753, 1.685228, 27.433431], [4.345753, 1.822167, 35.3217], [4.345753, 1.959106, 43.209969], [1.178247, 4.044182, 27.833365], [1.178247, 4.181121, 35.721634], [1.178247, 4.31806, 43.609903], [3.940247, 4.447228, 27.433431], [3.940247, 4.584167, 35.3217], [3.940247, 4.721106, 43.209969], [5.24437, 5.524, 21.717196], [5.24437, 5.660939, 29.605465], [5.24437, 5.797878, 37.493734], [5.24437, 5.934817, 45.382003], [3.04163, 2.898939, 29.605465], [3.04163, 3.035878, 37.493734], [3.04163, 3.172817, 45.382003], [0.0, 5.558235, 23.689263], [0.0, 5.695174, 31.577532], [0.0, 5.832113, 39.465801], [2.762, 2.796235, 23.689263], [2.762, 2.933174, 31.577532], [2.762, 3.070113, 39.465801], [2.762, 2.762, -0.0], [0.0, 5.626705, 27.633398], [0.0, 5.763644, 35.521667], [0.0, 5.900583, 43.409936], [2.762, 2.864705, 27.633398], [2.762, 3.001644, 35.521667], [2.762, 3.138583, 43.409936], [2.748372, 5.59247, 25.66133], [2.748372, 5.729409, 33.549599], [2.748372, 5.866348, 41.437868], [0.013628, 2.83047, 25.66133], [0.013628, 2.967409, 33.549599], [0.013628, 3.104348, 41.437868], [2.775628, 5.524, 21.717196], [2.775628, 5.660939, 29.605465], [2.775628, 5.797878, 37.493734], [2.775628, 5.934817, 45.382003], [5.510372, 2.898939, 29.605465], [5.510372, 3.035878, 37.493734], [5.510372, 3.172817, 45.382003]]}, "structure_after_relaxing_A": {"symbols": ["O", "O", "O", "O", "O", "O", "O", "O", "O", "O", "O", "O", "O", "O", "O", "O", "O", "O", "O", "O", "O", "O", "O", "O", "O", "O", "O", "O", "O", "O", "O", "O", "O", "Nb", "Nb", "Nb", "Nb", "Nb", "Nb", "Nb", "Nb", "Nb", "Nb", "Nb", "Ag", "Ag", "Ag", "Ag", "Ag", "Ag", "Ag", "Ag", "Ag", "Ag", "Ag", "O", "O", "O", "O", "O", "O", "O", "O", "O", "O", "O", "O", "O", "O", "O", "O", "O", "O", "O", "O", "O", "O", "O", "O", "O", "O", "O", "O", "O", "O", "O", "O", "O", "O", "O", "O", "O", "O", "O", "Ta", "Ta", "Ta", "Ta", "Ta", "Ta", "Ta", "Ta", "Ta", "Ta", "Ta", "Ta", "Ta", "Ag", "Ag", "Ag", "Ag", "Ag", "Ag", "Ag", "Ag", "Ag", "Ag", "Ag", "Ag", "Ag"], "cell": [[5.524, 0.0, 0.0], [0.0, 5.524, 0.0], [0.0, 0.445052, 47.35407]], "positions": [[1.144412, 2.053952, 47.159816], [1.153519, 1.605676, 7.697595], [1.117167, 1.64013, 15.597311], [3.915519, 1.156324, 8.096729], [3.891017, 1.14121, 15.993386], [1.615493, 4.813708, 47.165127], [1.608481, 4.367676, 7.697595], [1.644309, 4.402157, 15.597328], [4.370481, 3.918324, 8.096729], [4.394443, 3.903298, 15.99363], [0.266529, 0.060877, 1.976858], [0.277247, 5.580653, 9.871453], [0.26269, 5.609777, 17.765171], [2.495745, 2.826612, 1.97477], [2.484753, 2.818653, 9.871453], [2.498288, 2.847644, 17.7651], [1.131638, 1.623719, 4.147738], [1.153519, 1.605676, 12.04531], [1.11588, 1.64628, 19.931117], [3.891545, 1.140393, 3.75479], [3.915519, 1.156324, 11.646176], [3.888609, 1.146141, 19.543404], [1.629145, 4.407504, 4.14225], [1.608481, 4.367676, 12.04531], [1.644014, 4.408047, 19.931495], [4.395218, 3.878153, 3.758091], [4.370481, 3.918324, 11.646176], [4.395584, 3.908219, 19.54308], [5.253586, 5.46819, 5.922354], [5.246753, 5.467347, 13.820034], [3.031019, 2.705074, 5.921121], [3.039247, 2.705347, 13.820034], [3.02633, 2.732572, 21.710303], [0.00453, -0.115548, 0.00457], [0.0, 5.524, 7.897162], [0.032028, 5.375013, 15.794605], [2.762, 2.762, 7.897162], [2.728947, 2.613079, 15.794981], [-0.156931, 5.487337, 3.92814], [0.0, 5.524, 11.845743], [0.035136, 5.377634, 19.735402], [2.602181, 2.790216, 3.969211], [2.762, 2.762, 11.845743], [2.724937, 2.61563, 19.736036], [2.72376, 5.480617, 1.971853], [2.760352, 5.47461, 9.871453], [2.824875, 5.375316, 17.767724], [-0.067905, 2.63203, 1.974992], [0.001648, 2.71261, 9.871453], [-0.064449, 2.613206, 17.767754], [2.724779, 5.608009, 5.932906], [2.763648, 5.57339, 13.820034], [5.470972, 2.775073, 5.938294], [5.522352, 2.81139, 13.820034], [5.483908, 2.782916, 21.720928], [1.174083, 1.609407, 23.487997], [1.178247, 1.753697, 31.377565], [1.178434, 1.891065, 39.265412], [3.937433, 1.200613, 23.879029], [3.940247, 1.350651, 31.777499], [3.940954, 1.488148, 39.666087], [3.91723, 1.157894, 0.200151], [1.585696, 4.370722, 23.488241], [1.583753, 4.515697, 31.377565], [1.584692, 4.653424, 39.267552], [4.346367, 3.963128, 23.879281], [4.345753, 4.112651, 31.777499], [4.346136, 4.249863, 39.667775], [4.365602, 3.915823, 0.202851], [0.277046, 5.581437, 25.657926], [0.27963, 5.729409, 33.549599], [0.281699, 5.870374, 41.43902], [2.483254, 2.819458, 25.65803], [2.48237, 2.967409, 33.549599], [2.482234, 3.102674, 41.440554], [1.584861, 1.27443, 27.830385], [1.583753, 1.419121, 35.721634], [1.587522, 1.55193, 43.616247], [4.345531, 1.679247, 27.431287], [4.345753, 1.822167, 35.3217], [4.347059, 1.959035, 43.21544], [1.176177, 4.036442, 27.830473], [1.178247, 4.181121, 35.721634], [1.174206, 4.3129, 43.609756], [3.93938, 4.441179, 27.431516], [3.940247, 4.584167, 35.3217], [3.938981, 4.721648, 43.209072], [5.257902, 5.494345, 21.710412], [5.244193, 5.656921, 29.604029], [5.24437, 5.797878, 37.493734], [5.246179, 5.932737, 45.383675], [3.041277, 2.89473, 29.60406], [3.04163, 3.035878, 37.493734], [3.038136, 3.18601, 45.38732], [0.001987, 5.558247, 23.683238], [0.0, 5.695174, 31.577532], [-0.000231, 5.830188, 39.466437], [2.761037, 2.795746, 23.684238], [2.762, 2.933174, 31.577532], [2.76073, 3.068244, 39.467575], [2.729796, 2.658996, 0.005663], [0.000488, 5.627354, 27.631101], [0.0, 5.763644, 35.521667], [0.002794, 5.891462, 43.411883], [2.760389, 2.865293, 27.631356], [2.762, 3.001644, 35.521667], [2.764542, 3.131761, 43.414615], [2.748594, 5.588473, 25.659279], [2.748372, 5.729409, 33.549599], [2.749766, 5.864905, 41.438673], [0.012168, 2.827014, 25.659356], [0.013628, 2.967409, 33.549599], [0.013228, 3.101476, 41.438654], [2.800327, 5.544522, 21.721222], [2.775994, 5.659351, 29.6048], [2.775628, 5.797878, 37.493734], [2.787307, 5.917189, 45.380125], [5.509418, 2.897362, 29.604911], [5.510372, 3.035878, 37.493734], [5.496854, 3.14272, 45.374003]]}}, "run_times": ["r²SCAN relaxation of a strained layer in the DFT code, 4 runs (20 atoms): 22 to 57 s each on 16 vCPUs (AMD EPYC, Intel Xeon).", "r²SCAN bands and permittivity of a strained layer in the DFT code, 2 runs (20 atoms): 57 to 121 s each on 16 vCPUs (AMD EPYC, Intel Xeon).", "r²SCAN, HSE06, dielectric-dependent hybrid and spin–orbit levels of a strained layer in the DFT code, 2 runs (20 atoms): 78 to 160 s each on 16 vCPUs (AMD EPYC, Intel Xeon).", "r²SCAN relaxation of the superlattice (120 atoms): 1,249 s on 16 vCPUs (Intel Xeon)."]}